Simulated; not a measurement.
{"material": "amorphous Al₂O₃", "defect": "interstitial Co", "method": "These results are calculated by density functional theory, in the hybrid HSE06 unless a key names another functional. The film is modelled by 6 periodic cells, with no surface, which were chosen from 8 for a low energy and a wide gap. First the learned potential PET-MAD-S 1.6 quenched them from the melt at about 60 K/ps, with springs to keep hot anions from pairing. r²SCAN then aged each by keeping whichever of over 100 local disturbances lowered it, and r²SCAN+rVV10 relaxed it to zero stress. Plain r²SCAN then relaxed its atoms once more. Each site is a random hollow of a cell. The film only relaxes about the defect, and isn't melted or annealed with it, so an impurity that was there during growth may be bonded otherwise. The search can move the defect by a bond or more, and to another place at each charge. Our plane-wave PAW DFT code relaxed each charge at fixed volume and spin, first in r²SCAN (500 eV) from distorted starts and from the neighbouring charges' structures, and then in HSE06 (450 eV) from the best of those, at the k-point (¼, ¼, ¼), with Γ too for the band edges. Spin–orbit coupling and zero-point motion are left out. Charged cells have Kumagai and Oba's correction, and vertical levels that of Gake et al., both in our own code, with the film's dielectric constants from perturbation theory in r²SCAN, at Γ in one to three of its cells.", "known_error": "In our tests, mostly on vacancies, H and main-group guests in oxides and nitrides, a site's thermodynamic level in HSE06 moved by 0.05 eV in VASP at the same structures (root mean square), by 0.2 in a cell four times as large, and by 0.2 with 60% more starts, which moved a mean of six sites by 0.1. Most hardly moved, and a few by 1 eV or more. Those starts moved HSE06's vertical levels by 0.4 eV, and formation energies in both HSE06 and r²SCAN by 0.2, apart from two sites in Si₃N₄. Where we compared them, HSE06's gaps of such cells lay from about 1.5 eV under measured ones (SiO₂ and AlN) to about 1 over (Nb₂O₅), so whether a level near an edge is in a real film's gap isn't settled.", "check_against_measurements": "In HSE06, eleven vertical levels in amorphous oxides were 0.9 eV from measured absorption, photoemission and detrapping energies (root mean square), which misses our bar of 0.6, though an absorption also has the attraction that these leave out. The error in a change was 1.2 eV, against 2.1 for predicting none. HSE06's thermodynamic levels in two silicate glasses failed against redox potentials in melts: under 80% of pairs were in order, and changes were worse than predicting none. A melt compensates each charge and these cells don't, and the errors follow the defect's charge, by about 1 eV for each unit.", "definitions": "A level is the Fermi level at which two relaxed charges are equal in energy, whatever barrier lies between them. A vertical level keeps the atoms of its first charge, and has no attraction between electron and hole. Each method's edges are its own highest filled and lowest empty levels of the same cell with nothing added. They can be tail states, and they and the film's own traps can lie on the miscoordinated atoms that a fast quench leaves. U is the level at which a charge gains an electron less that at which it loses one. It is given only at sites where every carrier is on or beside the defect, and the spin on the Co changes in both steps with no bond between anions made or broken, so its mean needn't be the difference of the mean levels. A carrier counts as spread if under about half of it lies in a sphere of 15 atoms' volume. So small a cell can't hold a shallow, hydrogen-like state. A state with no unpaired electron is spin-restricted. Each method has its own state of each charge, which is the lowest that it found, except that one with a spread carrier has to be 0.7 eV lower to count, and one with a carrier trapped elsewhere 0.5 eV. Charges that weren't tried can be lower, as the film itself can trap further carriers. A bond is any contact within 0.45 Å of the covalent radii's sum that no third atom bridges at over 80°. Formation energies have the Fermi level at the method's own valence edge, and exchange atoms with fcc Co. They leave out what the glass itself gained, where undoing the defect shows a gain. If the Co held all the change, its formal valence would be the charge. An atom's spin or share is that in its Voronoi cell.", "charges_tried": ["+3", "+2", "+1", "0"], "charges_left_out_as_too_large_for_the_cell": ["+4"], "site": "5 of 6", "place_angstrom": [2.52, 4.71, 7.06], "the_host_cells_atoms_by_number_of_bonds_in_r2scan": {"Al": {"4": 24, "5": 18, "6": 2}, "O": {"2": 4, "3": 58, "4": 4}}, "structure_before_relaxing_made_from_the_r2scan_host": {"lattice_angstrom": [[10.76, 0.053, -0.124], [0.053, 10.451, 0.085], [-0.123, 0.085, 10.452]], "positions_angstrom": {"Al1": [5.57, 2.21, 2.63], "Al2": [6.56, 7.58, 10.44], "Al3": [8.26, 2.24, 7.97], "Al4": [1.29, 0.27, 4.81], "Al5": [3.82, 8.8, 1.04], "Al6": [1.55, 2.89, 6.32], "Al7": [9.18, 9.46, 0.87], "Al8": [4.74, 8.93, 8.48], "Al9": [1.46, 7.59, 5.53], "Al10": [5.71, 5.03, 8.74], "Al11": [4.79, 2.95, 6.31], "Al12": [0.52, 2.79, 3.82], "Al13": [7.01, 4.79, 1.19], "Al14": [9.42, 7.19, 7.05], "Al15": [5.37, 8.27, 4.06], "Al16": [2.75, 3.85, 2.06], "Al17": [10.48, 10.25, 8.64], "Al18": [10.44, 5.08, 5.86], "Al19": [2.83, 6.94, 2.74], "Al20": [4.54, 10.47, 5.92], "Al21": [7.46, 10.22, 8.78], "Al22": [10.41, 4.63, 1.31], "Al23": [8.62, 9.51, 6.16], "Al24": [3.4, 6.16, 10.21], "Al25": [3.14, 4.82, 4.74], "Al26": [3.12, 3.59, 9.37], "Al27": [5.78, 2.25, 10.0], "Al28": [2.93, 1.21, 8.31], "Al29": [8.92, 5.18, 9.27], "Al30": [6.13, 7.31, 6.44], "Al31": [8.54, 0.95, 3.16], "Al32": [6.01, 5.14, 3.85], "Al33": [3.06, 6.56, 7.48], "Al34": [6.32, 10.14, 1.97], "Al35": [1.05, 0.19, 1.58], "Al36": [1.97, 8.87, 8.66], "Al37": [7.49, 4.44, 6.65], "Al38": [0.41, 7.01, 9.93], "Al39": [7.26, 1.35, 5.45], "Al40": [3.32, 0.72, 3.01], "Al41": [8.61, 3.69, 3.66], "Al42": [7.81, 7.52, 2.64], "Al43": [0.09, 2.44, 9.64], "Al44": [0.0, 8.19, 3.4], "O45": [5.49, 1.46, 5.67], "O46": [1.37, 1.04, 3.14], "O47": [6.76, 8.82, 3.2], "O48": [6.01, 1.39, 1.1], "O49": [0.59, 1.65, 5.54], "O50": [2.71, 6.13, 5.79], "O51": [1.42, 7.17, 3.69], "O52": [3.29, 5.27, 3.04], "O53": [8.05, 2.66, 6.27], "O54": [7.42, 4.56, 4.71], "O55": [8.45, 0.11, 4.7], "O56": [7.04, 1.45, 9.08], "O57": [8.14, 3.91, 8.41], "O58": [0.55, 8.76, 9.71], "O59": [2.18, 8.19, 7.05], "O60": [5.66, 6.67, 4.78], "O61": [8.12, 8.06, 0.96], "O62": [2.06, 6.72, 9.09], "O63": [5.58, 8.93, 0.88], "O64": [3.78, 5.03, 8.49], "O65": [10.69, 9.37, 1.88], "O66": [9.83, 6.63, 8.74], "O67": [9.94, 9.14, 7.24], "O68": [5.09, 0.41, 3.1], "O69": [5.96, 3.98, 10.24], "O70": [1.73, 2.61, 9.02], "O71": [7.2, 2.04, 3.66], "O72": [0.63, 9.15, 4.82], "O73": [3.06, 0.19, 4.79], "O74": [4.6, 7.49, 7.51], "O75": [3.69, 2.42, 2.53], "O76": [8.96, 9.92, 9.63], "O77": [0.31, 1.04, 0.32], "O78": [3.44, 9.02, 9.66], "O79": [9.87, 1.58, 8.32], "O80": [6.56, 5.89, 7.41], "O81": [1.49, 0.12, 8.21], "O82": [6.68, 6.2, 2.35], "O83": [2.82, 10.17, 1.64], "O84": [3.09, 4.43, 0.42], "O85": [3.17, 2.38, 6.88], "O86": [5.46, 9.03, 5.64], "O87": [3.96, 8.22, 3.06], "O88": [7.87, 7.94, 6.38], "O89": [8.11, 0.08, 1.75], "O90": [8.69, 4.37, 1.95], "O91": [10.12, 4.03, 10.1], "O92": [0.2, 6.18, 1.0], "O93": [7.58, 5.92, 10.23], "O94": [5.14, 6.53, 10.01], "O95": [4.21, 10.43, 7.67], "O96": [2.98, 7.2, 1.03], "O97": [8.94, 5.47, 6.64], "O98": [10.19, 4.22, 4.36], "O99": [4.72, 4.14, 5.0], "O100": [0.75, 4.2, 7.04], "O101": [7.59, 0.22, 7.0], "O102": [0.03, 6.78, 6.06], "O103": [9.26, 7.51, 3.5], "O104": [5.93, 3.94, 2.46], "O105": [5.82, 3.59, 7.51], "O106": [4.11, 2.1, 9.4], "O107": [0.99, 3.67, 2.22], "O108": [6.44, 8.82, 8.99], "O109": [2.01, 3.51, 4.68], "O110": [9.7, 2.19, 3.15], "Co111": [2.52, 4.71, 7.06]}}, "gap_in_hse06_ev": 5.31, "gap_in_r2scan_ev": 4.22, "levels": [{"charges": "+3/+2", "above_valence_edge_in_hse06_ev": 0.1, "below_conduction_edge_in_hse06_ev": 5.21, "above_valence_edge_in_r2scan_ev": -0.34}, {"charges": "+2/+1", "above_valence_edge_in_hse06_ev": 3.37, "below_conduction_edge_in_hse06_ev": 1.95, "above_valence_edge_in_r2scan_ev": 2.3}, {"charges": "+1/0", "above_valence_edge_in_hse06_ev": 4.23, "below_conduction_edge_in_hse06_ev": 1.09, "above_valence_edge_in_r2scan_ev": 3.08}], "vertical_levels": [{"from_charge": "+3", "to_charge": "+2", "above_valence_edge_in_hse06_ev": 1.29, "below_conduction_edge_in_hse06_ev": 4.02}, {"from_charge": "+2", "to_charge": "+3", "above_valence_edge_in_hse06_ev": -1.11, "below_conduction_edge_in_hse06_ev": 6.42, "notes_on_hse06": ["Here it lies within the valence band."]}, {"from_charge": "+2", "to_charge": "+1", "above_valence_edge_in_hse06_ev": 4.79, "below_conduction_edge_in_hse06_ev": 0.52}, {"from_charge": "+1", "to_charge": "+2", "above_valence_edge_in_hse06_ev": 1.72, "below_conduction_edge_in_hse06_ev": 3.59}, {"from_charge": "0", "to_charge": "+1", "above_valence_edge_in_hse06_ev": 1.99, "below_conduction_edge_in_hse06_ev": 3.32}], "u_by_charge_in_hse06_ev": {"+2": 3.27, "+1": 0.86}, "states_in_hse06": [{"charge": "+3", "unpaired_electrons": 4, "carriers": "on or beside the defect", "lowest_of_the_charges_tried_at_fermi_levels": "below 0.10 eV", "formation_energy_in_r2scan_ev": -1.78, "correction_included_in_hse06_ev": 2.65, "bonds_of_the_added_Co": "O at 1.82, O at 1.83, O at 1.89, O at 1.97 Å", "atoms_with_most_spin": [{"atom": "Co111", "spin": 3.16}, {"atom": "O62", "spin": 0.21, "from_the_added_atom_angstrom": 1.8, "bonds": "Al at 1.75, Co at 1.82, Al at 1.88 Å"}, {"atom": "O70", "spin": 0.19, "from_the_added_atom_angstrom": 1.9, "bonds": "Al at 1.78, Al at 1.88, Co at 1.89 Å"}, {"atom": "O100", "spin": 0.17, "from_the_added_atom_angstrom": 1.8, "bonds": "Al at 1.76, Al at 1.78, Co at 1.83 Å"}], "other_minima": [{"uncorrected_energy_over_this_in_hse06_ev": 0.35, "unpaired_electrons": 2}], "unpaired_electrons_tried_in_either_method": [0, 2, 4], "starts": {"HSE06": 2, "r²SCAN": 18}, "largest_force_ev_per_angstrom": 0.036, "relaxed_positions_of_atoms_that_moved_over_0.15_angstrom": {"Al3": [8.14, 2.23, 8.07], "Al5": [3.77, 8.82, 0.86], "Al8": [4.75, 8.87, 8.34], "Al9": [1.39, 7.63, 5.39], "Al10": [6.16, 4.97, 8.97], "Al11": [4.75, 3.05, 6.51], "Al14": [9.59, 7.38, 7.19], "Al16": [2.85, 3.84, 1.91], "Al17": [10.49, 10.43, 8.85], "Al20": [4.61, 10.54, 5.78], "Al23": [8.76, 9.59, 6.24], "Al26": [3.47, 3.59, 9.15], "Al27": [5.67, 2.17, 10.12], "Al28": [3.07, 1.07, 8.24], "Al29": [8.84, 5.26, 9.04], "Al30": [6.33, 7.29, 6.42], "Al33": [3.3, 6.6, 7.1], "Al36": [1.89, 8.97, 8.54], "Al37": [7.68, 4.53, 6.52], "Al38": [0.16, 7.24, 10.21], "Al44": [-0.11, 7.58, 2.77], "O45": [5.5, 1.59, 5.85], "O50": [2.74, 6.21, 5.5], "O53": [7.86, 2.76, 6.4], "O54": [7.61, 4.67, 4.71], "O56": [6.89, 1.42, 9.11], "O57": [7.81, 3.92, 8.53], "O59": [2.13, 7.94, 7.17], "O60": [5.84, 6.71, 4.79], "O62": [1.53, 6.3, 9.68], "O64": [3.12, 5.27, 8.27], "O65": [10.64, 9.23, 1.74], "O66": [9.73, 6.82, 8.89], "O67": [10.05, 9.23, 7.38], "O68": [5.1, 0.43, 3.26], "O69": [6.02, 3.86, 10.46], "O70": [1.65, 3.15, 9.14], "O72": [0.72, 9.18, 4.99], "O73": [3.06, 0.34, 4.79], "O74": [4.76, 7.47, 7.32], "O77": [0.39, 0.96, 0.2], "O78": [3.4, 8.85, 9.49], "O79": [9.82, 1.77, 8.42], "O80": [6.58, 5.71, 7.29], "O84": [3.39, 4.36, 0.3], "O85": [3.09, 2.42, 7.01], "O86": [5.64, 9.15, 5.65], "O87": [3.9, 8.25, 3.34], "O88": [8.03, 7.96, 6.49], "O91": [10.14, 4.26, 9.99], "O92": [-0.1, 6.42, 1.33], "O93": [7.44, 5.9, 10.07], "O94": [5.06, 6.46, 9.86], "O95": [4.2, 10.35, 7.54], "O97": [9.16, 5.36, 7.01], "O99": [4.77, 4.22, 5.19], "O101": [7.72, 0.31, 7.09], "O103": [9.2, 7.36, 3.45], "O104": [6.0, 3.91, 2.63], "O105": [5.06, 3.71, 8.13], "O106": [3.96, 1.88, 9.54], "O107": [1.01, 3.72, 2.08], "Co111": [1.21, 4.9, 8.57]}}, {"charge": "+2", "unpaired_electrons": 3, "carriers": "on or beside the defect", "lowest_of_the_charges_tried_at_fermi_levels": "above 0.10 eV and below 3.37 eV", "formation_energy_in_r2scan_ev": -2.12, "correction_included_in_hse06_ev": 1.31, "bonds_of_the_added_Co": "O at 1.90, O at 1.92, O at 2.05, O at 2.09 Å", "atoms_with_most_spin": [{"atom": "Co111", "spin": 2.7}], "unpaired_electrons_tried_in_either_method": [1, 3], "starts": {"HSE06": 1, "r²SCAN": 17}, "largest_force_ev_per_angstrom": 0.023, "relaxed_positions_of_atoms_that_moved_over_0.15_angstrom": {"Al3": [8.15, 2.23, 8.08], "Al5": [3.78, 8.82, 0.84], "Al6": [1.59, 2.83, 6.19], "Al8": [4.73, 8.89, 8.33], "Al9": [1.4, 7.62, 5.39], "Al10": [6.15, 4.97, 8.98], "Al11": [4.76, 3.04, 6.52], "Al14": [9.6, 7.35, 7.18], "Al16": [2.85, 3.85, 1.91], "Al17": [10.49, 10.42, 8.84], "Al23": [8.75, 9.57, 6.24], "Al26": [3.42, 3.61, 9.14], "Al27": [5.66, 2.19, 10.09], "Al29": [8.86, 5.25, 9.06], "Al30": [6.32, 7.27, 6.44], "Al33": [3.28, 6.58, 7.13], "Al37": [7.68, 4.53, 6.53], "Al38": [0.19, 7.23, 10.21], "Al44": [-0.1, 7.56, 2.76], "O45": [5.51, 1.59, 5.84], "O50": [2.74, 6.2, 5.52], "O53": [7.88, 2.75, 6.39], "O54": [7.6, 4.66, 4.71], "O57": [7.83, 3.92, 8.52], "O58": [0.59, 8.89, 9.79], "O59": [2.13, 7.95, 7.16], "O60": [5.85, 6.72, 4.8], "O62": [1.61, 6.46, 9.64], "O64": [3.19, 5.27, 8.31], "O65": [10.64, 9.22, 1.74], "O66": [9.74, 6.81, 8.89], "O67": [10.04, 9.2, 7.38], "O69": [6.03, 3.87, 10.46], "O70": [1.68, 3.02, 9.08], "O72": [0.74, 9.17, 4.97], "O73": [3.08, 0.34, 4.78], "O74": [4.75, 7.48, 7.31], "O77": [0.37, 0.96, 0.21], "O78": [3.4, 8.85, 9.49], "O79": [9.82, 1.75, 8.41], "O80": [6.57, 5.7, 7.29], "O84": [3.36, 4.37, 0.31], "O86": [5.64, 9.18, 5.67], "O87": [3.88, 8.25, 3.41], "O88": [8.02, 7.95, 6.49], "O91": [10.15, 4.24, 10.0], "O92": [-0.09, 6.4, 1.32], "O93": [7.46, 5.9, 10.07], "O94": [5.09, 6.46, 9.86], "O96": [3.15, 7.2, 1.11], "O97": [9.16, 5.37, 7.0], "O99": [4.78, 4.22, 5.2], "O100": [0.8, 4.2, 6.86], "O101": [7.72, 0.29, 7.08], "O103": [9.2, 7.37, 3.44], "O104": [6.01, 3.9, 2.64], "O105": [5.09, 3.66, 8.15], "O106": [3.97, 1.88, 9.55], "Co111": [1.14, 4.93, 8.58]}}, {"charge": "+1", "unpaired_electrons": 2, "carriers": "on or beside the defect", "lowest_of_the_charges_tried_at_fermi_levels": "above 3.37 eV and below 4.23 eV", "formation_energy_in_r2scan_ev": 0.18, "correction_included_in_hse06_ev": 0.44, "bonds_of_the_added_Co": "O at 1.90, O at 1.94, O at 2.09 Å", "atoms_with_most_spin": [{"atom": "Co111", "spin": 1.93}], "other_minima": [{"uncorrected_energy_over_this_in_hse06_ev": 0.21, "unpaired_electrons": 2}], "unpaired_electrons_tried_in_either_method": [0, 2, 4], "starts": {"HSE06": 2, "r²SCAN": 17}, "largest_force_ev_per_angstrom": 0.016, "relaxed_positions_of_atoms_that_moved_over_0.15_angstrom": {"Al10": [6.14, 4.98, 8.96], "Al11": [4.77, 2.99, 6.53], "Al16": [2.83, 3.83, 1.92], "Al18": [10.44, 5.15, 5.71], "Al26": [3.36, 3.58, 9.14], "Al33": [3.24, 6.61, 7.21], "Al36": [1.86, 8.75, 8.73], "Al37": [7.65, 4.56, 6.51], "Al38": [0.2, 7.16, 10.16], "O45": [5.49, 1.53, 5.81], "O50": [2.79, 6.2, 5.56], "O53": [7.82, 2.75, 6.39], "O54": [7.57, 4.64, 4.68], "O57": [7.89, 4.0, 8.48], "O58": [0.44, 8.88, 9.85], "O62": [1.76, 6.84, 9.36], "O64": [3.32, 5.27, 8.37], "O66": [9.75, 6.73, 8.82], "O69": [6.04, 3.9, 10.45], "O70": [1.75, 2.72, 8.9], "O80": [6.49, 5.7, 7.27], "O84": [3.23, 4.37, 0.29], "O92": [-0.02, 6.23, 1.15], "O93": [7.48, 5.9, 10.12], "O97": [9.09, 5.47, 6.78], "O99": [4.78, 4.18, 5.2], "O100": [0.67, 4.15, 6.89], "O104": [5.97, 3.93, 2.6], "O105": [5.13, 3.59, 8.15], "O106": [3.97, 1.89, 9.59], "Co111": [1.23, 5.29, 8.31]}}, {"charge": "0", "unpaired_electrons": 1, "carriers": "on or beside the defect", "lowest_of_the_charges_tried_at_fermi_levels": "above 4.23 eV", "formation_energy_in_r2scan_ev": 3.26, "bonds_of_the_added_Co": "O at 1.89, O at 2.00, O at 2.07, Al at 2.30 Å", "atoms_with_most_spin": [{"atom": "Co111", "spin": 1.51}, {"atom": "Al33", "spin": -0.21, "from_the_added_atom_angstrom": 2.3, "bonds": "O at 1.73, O at 1.76, O at 1.77, Co at 2.30 Å"}, {"atom": "Al25", "spin": -0.11, "from_the_added_atom_angstrom": 3.1, "bonds": "O at 1.75, O at 1.75, O at 1.78, O at 1.79 Å"}], "other_minima": [{"uncorrected_energy_over_this_in_hse06_ev": 0.27, "unpaired_electrons": 1}, {"uncorrected_energy_over_this_in_hse06_ev": 0.42, "unpaired_electrons": 3}], "unpaired_electrons_tried_in_either_method": [1, 3], "starts": {"HSE06": 3, "r²SCAN": 22}, "largest_force_ev_per_angstrom": 0.021, "relaxed_positions_of_atoms_that_moved_over_0.15_angstrom": {"Al9": [1.2, 7.85, 5.36], "Al16": [2.73, 3.85, 2.26], "Al17": [10.55, 10.28, 8.79], "Al19": [2.91, 7.01, 2.97], "Al23": [9.03, 9.55, 6.07], "Al25": [3.12, 4.97, 4.85], "Al26": [3.23, 3.45, 9.68], "Al30": [6.33, 7.37, 6.44], "Al33": [3.22, 6.88, 6.85], "Al35": [1.03, 0.02, 1.53], "Al44": [-0.12, 7.51, 2.55], "O46": [1.34, 0.9, 3.08], "O50": [2.87, 6.73, 5.13], "O51": [1.32, 7.53, 3.51], "O60": [5.79, 6.75, 4.8], "O62": [1.94, 6.54, 9.28], "O64": [3.83, 4.85, 8.8], "O65": [10.61, 9.22, 1.72], "O67": [10.05, 9.07, 7.44], "O72": [0.29, 9.37, 5.15], "O74": [4.71, 7.56, 7.37], "O78": [3.45, 8.85, 9.63], "O84": [3.09, 4.37, 0.63], "O86": [5.57, 9.15, 5.63], "O88": [8.06, 8.02, 6.35], "O92": [0.06, 6.29, 1.2], "O96": [3.02, 7.13, 1.17], "O101": [7.87, 0.25, 6.97], "O103": [9.26, 7.21, 3.32], "Co111": [2.11, 5.1, 7.8]}}]}